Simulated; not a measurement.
{"formula": "BiO(IO3)", "space_group": "Pca2_1", "property": "relaxed structure and ground state", "method": {"name": "PBEsol", "program": "dft", "in_general": "The crystal is relaxed with density functional theory in a plane-wave PAW code, using PBEsol, a GGA functional, with spin. DFT starts from a learned potential's guess (PET-MAD or PET-OMat) where that lies near the starting structure, and from the starting structure too where the guess goes far. A few collinear magnetic orders are tried wherever a moment survives, and the relaxation keeps the starting symmetry unless such an order lowers it. All this is at 0 K, for perfectly ordered crystals, without zero-point energy, spin–orbit coupling, a Hubbard U or long-range dispersion forces.", "caveats": ["Spin–orbit coupling, which is left out, may narrow this gap. In our tests on 266 insulators with bismuth, pooled over methods from PBE and r²SCAN to hybrids and G₀W₀, it took 0.45 eV off the gap in the median, and up to 1.7."]}, "structure": {"cell": {"a": 5.596, "b": 11.028, "c": 5.685}, "sites": [["Bi", "4a", 0.0141, 0.1109, 0], ["I", "4a", -0.0008, 0.3699, 0.4729], ["O", "4a", 0.1206, 0.2203, 0.3835], ["O", "4a", 0.1602, 0.7021, 0.2236], ["O", "4a", 0.2421, 0.0001, 0.7383], ["O", "4a", 0.2448, 0.4358, 0.1375]], "relaxed_in": "PBEsol", "starting_structure": "a measured one from the Crystallography Open Database", "before_relaxation": {"space_group": "Pca2_1", "cell": {"a": 5.658, "b": 11.039, "c": 5.748}, "sites": [["Bi", "4a", 0.0209, 0.1104, 0], ["I", "4a", 0.0023, 0.3671, 0.4755], ["O", "4a", 0.1206, 0.2196, 0.3801], ["O", "4a", 0.152, 0.7021, 0.2179], ["O", "4a", 0.2336, 0.0032, 0.7279], ["O", "4a", 0.2474, 0.4328, 0.1276]]}}, "values": {"volume_Å3_per_atom": 14.62, "density_g_per_cm3": 7.57, "formation_energy_eV_per_atom": -0.83, "band_gap_eV": 2.25, "least_direct_gap_eV": 2.49, "magnetic_order": "none"}, "measured": ["Measured at an unlisted temperature: a = 5.658 Å, b = 11.039 Å and c = 5.748 Å (Nguyen et al., Journal of the American Chemical Society, 2011; COD 4106584). The relaxed volume is 2.3% smaller. In the measured cell, the relaxed fractional coordinates put every atom within 0.07 Å of its measured place."], "notes_on_the_results": {"notes": ["Relaxed BiO(IO₃): space group Pca2_1, 24 atoms in the primitive cell, 14.62 Å³ per atom, 7.57 g/cm³", "Neighbours: Bi has 7 O at 2.28 to 2.77 Å [1 more O at 3.13 Å]. I has 5 O (3 at 1.85 to 1.86 and 2 at 2.46 to 2.50 Å) [IO₃ trigonal pyramid]. O1 has 1 I at 1.85 Å and 2 Bi at 2.46 and 2.56 Å. O2 has 2 I at 1.86 and 2.50 Å (132° apart) and 1 Bi at 2.77 Å. O3 has 4 Bi at 2.28 to 2.46 Å. O4 has 2 I at 1.86 and 2.46 Å (135° apart). The shortest Bi–Bi distance is 3.72 Å.", "The strongest bonds, judged by their lengths, form layers, and the shortest contact between those is I–O at 2.71 Å.", "Formation energy: −0.830 eV per atom, from rhombohedral Bi (space group R-3m), solid I₂ (space group Cmce) and O₂ molecules.", "Magnetism: no moments survive from a start with parallel spins.", "Band gap (PBEsol): 2.25 eV, indirect, from a point near k = (0.39, 0.49, 0) to the zone-boundary point k = (0, 0.5, 0). The least direct gap is 2.49 eV, at a point near k = (0.06, 0.5, 0). Spin–orbit coupling, which is left out, may narrow this gap. In our tests on 266 insulators with bismuth, pooled over methods from PBE and r²SCAN to hybrids and G₀W₀, it took 0.45 eV off the gap in the median, and up to 1.7. Here k is in the reciprocal axes of the conventional cell."]}, "run_times": {"this_calculation": ["PBEsol single point (24 atoms, 24 k-points, spin-polarised): 22 s on 4 vCPUs (AMD EPYC).", "PBEsol relaxation (24 atoms, 24 k-points, 11 steps): 48 s on 4 vCPUs (AMD EPYC).", "PBEsol relaxation (24 atoms, 120 k-points, 2 steps): 10 s on 16 vCPUs (AMD EPYC).", "PBEsol single point with band energies, 3 runs (24 atoms, 24 k-points): from 11 s (bands at 58 k-points) to 20 s (bands at 53 k-points) on 16 vCPUs, summing to 43 s.", "Together these used 19 vCPU-minutes."]}}